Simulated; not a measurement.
{"formula": "Cs2RbAs2Cl9", "space_group": "P-3m1", "property": "relaxed structure and formation energy", "method": {"name": "r²SCAN+rVV10", "program": "dft"}, "notes": ["A learned potential took the relaxation's first steps, and DFT finished it. No distortion of lower symmetry was looked for, except any that an order of spins or orbitals brings, so the crystal may be unstable against one.", "The hull is built from a list of measured and predicted phases of these elements, in the same method. Most of those were relaxed by a learned potential and then loosely by DFT, which in a few left the potential's cell as it was.", "A label such as Cl1 counts that element's sites, in the structure's order.", "The formation energy is relative to bcc Cs, bcc Rb, grey As and Cl₂ molecules.", "Our list of phases has no other structure of this formula, so none was compared.", "The gap of a halide in r²SCAN+rVV10 is typically 25 to 35% too narrow, by our tests."], "structure": {"cell": {"a": 7.238, "c": 8.927}, "sites": [["Cs", "2d", "1/3", "2/3", 0.3266], ["Rb", "1a", 0, 0, 0], ["As", "2d", "1/3", "2/3", 0.8136], ["Cl", "3e", 0.5, 0, 0], ["Cl", "6i", 0.1757, 0.8243, 0.6722]], "relaxed_in": "r²SCAN+rVV10", "before_relaxation": {"source": "a calculated one, made by putting other elements into a structure from the Materials Project or the Crystallography Open Database and relaxing it with the learned potential PET-OMat", "space_group": "P-3m1", "cell": {"a": 7.525, "c": 9.244}, "sites": [["Cs", "2d", "1/3", "2/3", 0.3203], ["Rb", "1a", 0, 0, 0], ["As", "2d", "1/3", "2/3", 0.8208], ["Cl", "3e", 0.5, 0, 0], ["Cl", "6i", 0.1816, 0.8184, 0.6814]]}}, "values": {"formation_energy_eV_per_atom": -1.587, "energy_above_hull_meV_per_atom": 3, "cohesive_energy_eV_per_atom": 3.04, "band_gap_eV": 2.61, "gap_is_direct": true, "least_direct_gap_eV": 2.61, "density_g_per_cm3": 3.36, "volume_Å3_per_atom": 28.93, "magnetic_order": "none", "dimensions_of_bonding": 3, "is_polar": false, "nearest_neighbours_Å": {"As–Cl": 2.35, "Cs–Cl": 3.59, "Rb–Cl": 3.62}, "neighbours": {"Cs": "12 Cl (3 at 3.59, 6 at 3.62 and 3 at 3.66 Å) [CsCl₁₂ cuboctahedron]", "Rb": "12 Cl (6 at 3.62 and 6 at 3.66 Å) [RbCl₁₂ cuboctahedron]", "As": "6 Cl (3 at 2.35 and 3 at 2.67 Å)", "Cl1": "2 As at 2.67 Å (180° apart), 2 Cs at 3.59 Å and 2 Rb at 3.62 Å", "Cl2": "1 As at 2.35 Å, 3 Cs (2 at 3.62 and 1 at 3.66 Å) and 1 Rb at 3.66 Å"}, "lowest_mixture_of_other_formulas": [{"formula": "Cs3As2Cl9", "space_group": "P-3m1", "share_of_atoms": 0.667, "formation_energy_eV_per_atom": -1.607, "structure_is_from": "the Materials Project"}, {"formula": "Rb3As2Cl9", "space_group": "P-3m1", "share_of_atoms": 0.333, "formation_energy_eV_per_atom": -1.555, "structure_is_from": "OQMD"}], "energy_above_that_mixture_meV_per_atom": 3}, "notes_on_the_results": {"notes": ["Through its 6 Cl, As shares corners with 3 As (As–Cl–As 180°). That count leaves out Cs and Rb.", "No moments survive from a start with parallel spins.", "The band gap is direct, at Γ."], "on_the_method": {"known_error": "On compounds with a large volume per atom in our tests, it missed measured formation enthalpies by 0.06 eV per atom and volumes by 1.7% on average. Its competing phases and elements may have used any of our builds. Put on one zero, their energies agreed within 0.13 meV per atom in nine of ten, but about one magnetic run in fifty ended in another state."}}, "run_times": {"relaxation_and_ground_state": ["The learned potential PET-MAD, first guess at the structure, which DFT may not use (14 atoms): 15 s on 4 vCPUs (AMD EPYC).", "r²SCAN+rVV10 single point, 2 runs (14 atoms): 8 s (5×5×5 k-mesh) and 16 s (18 k-points, spin-polarised) on 4 vCPUs.", "r²SCAN+rVV10 relaxation (14 atoms, 18 k-points, 8 steps): 19 s on 4 vCPUs (Intel Xeon 6975P-C).", "r²SCAN+rVV10 single point with band energies, 3 runs (14 atoms, 36 k-points): from 11 s (bands at 11 k-points) to 15 s (bands at 24 k-points) on 4 vCPUs (Intel Xeon), summing to 40 s.", "Together these used 6.5 vCPU-minutes."]}}